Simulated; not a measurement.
{"formula": "UOS", "space_group": "P2_13", "property": "magnetic ground state among collinear orders", "method": {"name": "r²SCAN", "program": "dft", "known_error": "On compounds of Ce, Yb and the actinides in our tests, it told rightly whether a magnet has a net moment or is an antiferromagnet in 29 of 41, and gave moments to 30 of 43 that have no magnetic order. Its competing phases and elements may have used any of our builds. Put on one zero, their energies agreed within 0.13 meV per atom in nine of ten, but about one magnetic run in fifty ended in another state."}, "notes": ["The moments are spins alone, and a site's is that within a sphere whose radius is about 0.4 of its atom's shortest bond.", "The values with spin–orbit coupling rest on a further run, with no atom moved and the spins started along c. All the others leave it out. A small change in an actinide's spin doesn't show that the coupling matters little.", "A partly filled 5f shell has several states in r²SCAN, and a calculation can end in one that is up to 0.1 eV per atom above the lowest, with another gap and another ranking of the magnetic orders.", "The moments on uranium are the spins alone, without the orbital moment, which opposes the spin and is usually as large or larger. The real moments on uranium, and their order, may be quite different, or they may vanish.", "r²SCAN puts the filled 5f levels of uranium too high and the empty ones too low, so the real gap may be much wider than r²SCAN's.", "The ground state's two gaps alone don't show whether spin–orbit coupling has inverted the bands.", "With spin–orbit coupling a gap in r²SCAN is usually too narrow, unless the bands are inverted, so it needn't be nearer the real one than the gap without."], "caution": "Some of these results are doubtful; see the notes after them.", "structure": {"cell": {"a": 6.074}, "sites": [["U", "4a", 0.3143, 0.3143, 0.3143], ["O", "4a", 0.9051, 0.9051, 0.9051], ["S", "4a", 0.5822, 0.5822, 0.5822]], "relaxed_in": "r²SCAN", "starting_structure": "a calculated one from the Alexandria database"}, "values": {"magnetic_order": "ferromagnetic", "kind_of_order_is_decided_in_this_method": true, "net_moment_μB_per_formula_unit": 2.0, "magnetisation_T": 0.42, "site_moments_μB": {"U": 1.64, "O": -0.06, "S": -0.04}, "with_spin_orbit": {"sizes_of_spin_moments_μB": {"U": 1.53}, "net_spin_moment_μB_per_formula_unit": 1.89}, "without_it_on_the_same_k_points": {"sizes_of_spin_moments_μB": {"U": 1.64}, "net_spin_moment_μB_per_formula_unit": 2.0}, "list_of_orders": [{"order": "parallel spins", "energy_meV_per_magnetic_atom": 0}, {"order": "spins opposed in 1/3 of the U–U pairs at 3.86 Å, 2/3 at 4.92 Å and 2/3 at 6.06 Å", "energy_meV_per_magnetic_atom": 8.3}, {"order": "spins opposed in 2/3 of the U–U pairs at 3.86 Å, 1/3 at 4.92 Å and 2/3 at 6.06 Å", "energy_meV_per_magnetic_atom": 10.5}, {"order": "spins opposed in half of the U–U pairs at 3.86 Å, half at 4.92 Å and all at 6.06 Å", "energy_meV_per_magnetic_atom": 10.9}]}, "measured": ["Measured on UOS (PbFCl type, P4/nmm): ordered moment 2 μB (for U).", "Measured on UOS (P4/nmm): ordered moment 1.9 μB (for U, 4.2 K).", "Measured on UOS (P4/nmm): ordered moment 1.9 μB (for U, neutron diffraction)."], "ground_state": {"method": "r²SCAN", "program": "dft", "energy_above_hull_meV_per_atom": 7}, "notes_on_the_results": {"notes": ["By their coarse meshes of k-points, the list's energies can be several meV off.", "The crystal lies 7 meV per atom above another structure of this formula, a measured one (COD 1563682) in space group P4/nmm.", "This is the lowest state found from eight collinear starts. The list's distances and energies, per U, are from rougher runs with fewer k-points, on the structure to which parallel spins first relaxed. With the two compared states relaxed and with the full k-points, the best other state lies 14.9 meV per U higher. The list leaves out further states, from +12.3 up.", "Parallel spins gain 18.7 meV per U by a distortion that changes the crystal's symmetry, to which an opposed order led, and the comparison allows for that. Much of that gain may come from another filling of the f orbitals, and not from the atoms' moves.", "A distortion to a lower symmetry strains the crystal by up to 0.2% and shifts atoms by up to 0.03 Å, which is averaged out in the structure that is given. Before that averaging, U has 3 O (1 at 2.22, 1 at 2.23 and 1 at 2.26 Å)."]}}